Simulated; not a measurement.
{"formula": "RbIrF5", "space_group": "C2/c", "property": "refractive index and optical absorption", "method": {"name": "r²SCAN by independent particles, moved to HSE06's gap, without excitons, local fields, phonons or spin–orbit coupling", "program": "dft", "known_error": "We have no test on magnets, and in our tests on 54 other crystals with direct gaps over 1.2 eV, it missed the refractive index measured below the gap by 3% on average."}, "notes": ["Spin–orbit coupling, which is left out, may change the gap and this spectrum.", "The onsets share the error of HSE06's gap. In our one test on a magnet of a 4d or 5d metal HSE06's gap was about 2 eV wider than the measured one, and in 44 magnetic insulators of 3d metals it missed by 0.7 eV on average.", "The remaining notes are on the crystal's structure and ground state.", "With spin–orbit coupling a gap in r²SCAN is usually too narrow, so it needn't be nearer the real one than the gap without.", "The magnetic orders were compared without spin–orbit coupling, which is strong on Ir, and can change which is lowest.", "r²SCAN can choose the wrong magnetic order, or give one to a crystal that really has none."], "caution": "Some of these results are doubtful; see the notes after them.", "structure": {"cell": {"a": 7.877, "b": 7.886, "c": 7.488, "beta": 93.87}, "sites": [["Rb", "4e", 0, 0.4656, 0.25], ["Ir", "4a", 0, 0, 0], ["F", "4e", 0, 0.0933, 0.25], ["F", "8f", 0.0652, 0.2265, 0.5675], ["F", "8f", 0.2356, 0.0583, 0.9906]], "relaxed_in": "r²SCAN", "starting_structure": "a calculated one from the Alexandria database"}, "values": {"refractive_index_at_long_wavelengths": 1.63, "electronic_permittivity": 2.65, "refractive_index_at_589_nm": 1.67, "refractive_index_at_589_nm_by_polarisation": {"nearly perpendicular to the bc plane": 1.65, "along b": 1.65, "at 6° from c": 1.7}, "birefringence_at_long_wavelengths": 0.027, "birefringence_at_589_nm": 0.054, "abbe_number": null, "onset_of_direct_absorption_at_1_per_μm_eV": 2.99, "onset_above_band_gap_eV": 0.5, "onset_of_direct_absorption_at_10_per_μm_eV": 3.79, "direct_absorption_at_589_nm_per_μm": 0, "efficiency_of_an_ideal_solar_cell_0.5_μm_thick_by_direct_absorption_percent": 5.2}, "ground_state": {"method": "r²SCAN", "program": "dft", "energy_above_hull_meV_per_atom": 13, "magnetic_order": "antiferromagnetic"}, "notes_on_the_results": {"notes": ["Every transition is moved up by 1.60 eV, which makes the least direct gap 2.49 eV, as in HSE06. That is also its band gap.", "The transition across r²SCAN's least direct gap is forbidden or nearly so: its Kane energy 2|p|²/m is under 0.01 eV. No transition at that point up to 3.0 eV higher has a mean Kane energy of 1 eV.", "Direct absorption that is under 1 per μm, but can still matter in a thick piece, begins at the least direct gap of 2.49 eV.", "Some polarisation reaches 1 per μm at 2.59 eV, but from 2.63 to 2.97 eV none does, and only at 3.01 eV do they all. The first polarisation lies along c and the last at 5° from a, 80° apart. In between, the strongest absorption falls back to 0.03 per μm, at 2.93 eV.", "Up to 9 eV, the mean ε₂, smoothed by 0.1 eV, has 5 peaks, of which the lowest in energy and the most prominent are 0.26 at 3.2 eV, 1.0 at 4.0 eV, 3.7 at 5.8 eV and 0.73 at 7.7 eV.", "The mean index rises by 0.0403 from 656 to 486 nm, for an Abbe number of 16.6, which doesn't count, since the crystal absorbs at or near those wavelengths.", "Sunlight (AM1.5G) offers 6.3 mA/cm² above the band gap of 2.49 eV, of which a film 500 nm thick on a mirror, with no reflection at its front, absorbs 2.6. With only the radiative loss of a perfect absorber with that gap, a film's efficiency would be 5.2%. That is as uncertain as the absorption near the edge.", "The shift exceeds the gap that it corrects, so the strength of the absorption near the edge is uncertain. Where that absorption is strong, the index is uncertain too, even at long wavelengths. In a magnet one shift for all transitions is crude, and those within an ion's own shell, which colour many such crystals, are missing. If p, d or f levels of Ir form a band edge, spin–orbit coupling mixes them, which can brighten a weak or forbidden transition, though not one that parity forbids, and can shrink the spread between polarisations.", "A weaker band lies below the main absorption, and the onset at 1 per μm may be either's.", "The remaining notes are on the crystal's structure and ground state.", "The crystal lies 13 meV per atom above another structure of this formula, one built by analogy in space group P2_12_12_1.", "Without a U, the gap in r²SCAN of a compound with moments on an open d shell can be several times too narrow."]}, "run_times": {"this_property": ["HSE06 single point with band energies (28 atoms, 3×3×3 k-mesh, bands at 7 k-points, spin-polarised): 2.1 min on 16 vCPUs (Intel Xeon).", "r²SCAN single point with independent-particle optics (28 atoms, 96 k-points, 48-point k-mesh for the optics, 236 bands, k·p interpolation between the k-points, spin-polarised): 1.7 min on 16 vCPUs (AMD EPYC).", "r²SCAN single point with independent-particle optics (28 atoms, 96 k-points, 1 k-point for the optics, 58 empty bands, spin-polarised): 24 s on 16 vCPUs (AMD EPYC).", "Together these used 68 vCPU-minutes."]}}